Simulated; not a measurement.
{"material": "amorphous SiO₂/largely crystalline HfO₂ with an oxide layer of 50% B and 50% La", "family": "dipole layers between amorphous silica and largely crystalline hafnia", "design": {"dopant": "B", "codopant": "La", "share": 50}, "added_cations_1e14_per_cm2": {"B": 3.63, "La": 3.63}, "method": "Learned potentials made this structure. NEP89 quenched the two films, and PET-MAD relaxed them, and then, with every mass set to 25 u, melted the middle of the stack at 5000 K, held it at 3200 K for 4.5 ps, cooled it to 1400 K in 9 ps and then to 100 K, and relaxed it. r²SCAN at 500 eV (PAW, Γ point, dipole correction) then relaxed it for up to 12 steps, towards 0.12 eV/Å. Atoms tagged 0 stayed where the potentials put them, and those tagged 2 moved as one body. The undoped stacks' and crystalline oxides' values were calculated beforehand in the DFT code, with the same PAW files. A threshold shift is the vacuum step of a blank, which is the same stack with a layer of HfO₂, less this stack's.", "check_against_measurements": "This method missed its check: for six elements, differences between mean shifts were 0.32 V off, where 0.25 was allowed and predicting no change gives 0.44. That supports a large change's direction, and not its size. The other quantities are unchecked.", "limits": "There is no silicon channel, gate metal or fixed charge, and the layer was put at the interface by hand. The potentials have no explicit long-range electrostatics. PET-MAD's energies favour large dipoles more than r²SCAN's do, so it probably exaggerates differences between layers. The slab's free faces can set its gap. The melt's height is fixed by an assumed volume for each oxide, which the added thickness mostly repeats.", "note": "This is one small glass. Its step scatters from glass to glass by 0.6 to 1.2 V, depending on the layer, so only the mean of many is a prediction. A state's shares are as the DFT code divides it among the atoms, and another division would give other shares.", "zero_of_the_shifts": "The blank only adds HfO₂ to HfO₂, which should shift nothing, yet its vacuum step lies 0.26 ± 0.05 V from that of the stack with no layer, for an unknown cause. So the zero of these shifts is unsure by about that much, and those from the blank were mostly more negative than the measured ones.", "threshold_shift_of_all_cells_V": {"mean": -0.439, "standard_error": 0.071, "cells": 127, "mean_from_the_stack_with_no_layer": -0.179}, "r2SCAN": {"vacuum_step_hafnia_less_silica_eV": -0.088, "slab_gap_eV": 4.09, "highest_filled_state_shares": {"O": 0.95, "Si": 0.0, "Hf": 0.05, "La": 0.0, "B": 0.0}, "lowest_empty_state_shares": {"O": 0.46, "Si": 0.07, "Hf": 0.1, "La": 0.35, "B": 0.02}, "threshold_shift_V": -1.057, "largest_force_left_eV_per_angstrom": 0.104, "dopants": {"B": {"effective_coordination_number": 2.98, "oxygen_bond_angstrom": 1.373, "share_of_its_oxygens_on_Si": 0.17, "share_of_its_oxygens_on_Hf": 0.67}, "La": {"effective_coordination_number": 5.55, "oxygen_bond_angstrom": 2.453, "share_of_its_oxygens_on_Si": 0.25, "share_of_its_oxygens_on_Hf": 0.65}}, "Si_O_Si_bridges": 45, "oxygens_on_one_Si": 6, "O_O_bonds": 0}, "structure_from_the_learned_potentials": {"cell_angstrom": [10.5, 10.5, 29.0], "elements": "O O O O O O O O O Si O O Si Si O Si Si Si O O O O O O O Si O O O O O Si O O O O O O O O O O Si Si Si O Si O O O Si O O O Si Si O O Si Si Si O Si O Si Si O O Si O Si Si O Hf O O Hf Hf Hf O O Hf Hf O O O O Hf O O O O Hf Hf Hf Hf Hf O O O O Hf Hf O O O Hf O Hf O O O Hf Hf O O Hf O O Hf O Hf O O O Hf Hf O O O O O O Hf O O O O O O O O O O O O La B O La O O La B O O La O O O B O B O", "tags": "01101110110101000101001000100111001000011100110111111101000100000100111121112212122111121122111111222112222212221121222222121221111122122212111111111111111111111111", "positions_angstrom": [[2.528, 2.356, 7.707], [2.745, 8.04, 10.983], [9.702, 0.429, 10.617], [9.384, 2.866, 5.434], [2.794, 3.132, 12.058], [4.519, 1.715, 18.788], [10.005, 10.355, 13.328], [5.701, 1.542, 8.092], [4.428, 1.99, 10.368], [2.447, 8.575, 9.476], [9.777, 0.232, 5.703], [0.439, 4.434, 11.52], [1.121, 2.605, 8.481], [9.69, 0.877, 12.183], [4.651, 5.591, 5.164], [5.046, 5.304, 8.318], [5.757, 1.38, 6.479], [10.068, 9.642, 9.682], [10.267, 6.33, 7.519], [8.098, 1.353, 12.438], [6.161, 8.542, 7.821], [0.676, 4.146, 8.324], [5.645, 6.427, 12.279], [8.3, 8.687, 6.152], [2.06, 7.514, 8.305], [2.782, 2.344, 6.088], [4.127, 1.134, 12.968], [6.246, 7.569, 5.378], [6.214, 5.723, 7.286], [9.476, 8.376, 10.541], [1.2, 9.61, 9.561], [9.381, 4.895, 11.284], [2.756, 3.814, 5.4], [6.211, 10.37, 6.005], [7.067, 2.207, 10.139], [10.495, 1.789, 7.639], [9.468, 9.701, 8.158], [2.093, 6.323, 5.995], [4.251, 1.66, 5.866], [3.914, 9.144, 9.025], [1.298, 2.317, 10.041], [6.162, 8.378, 10.378], [6.706, 8.83, 6.324], [8.045, 3.649, 6.02], [3.25, 8.348, 12.509], [5.851, 2.836, 12.349], [3.29, 5.213, 5.983], [7.565, 8.388, 12.502], [0.393, 2.0, 12.419], [4.757, 6.637, 9.178], [4.278, 2.342, 11.948], [5.504, 4.046, 9.199], [7.187, 1.955, 15.469], [8.795, 6.2, 11.963], [1.117, 7.121, 7.033], [7.321, 2.594, 11.678], [1.428, 1.684, 5.439], [7.371, 4.934, 5.192], [9.78, 4.975, 8.286], [1.26, 3.028, 11.489], [6.162, 5.963, 5.681], [6.855, 2.518, 6.044], [9.676, 9.382, 6.587], [8.59, 4.231, 7.46], [10.389, 1.69, 6.007], [5.238, 8.191, 9.068], [3.717, 4.89, 7.513], [0.492, 8.458, 6.342], [6.083, 7.958, 11.928], [9.177, 5.199, 9.727], [5.645, 2.447, 9.392], [9.07, 7.782, 12.015], [3.531, 9.067, 23.836], [0.007, 5.882, 16.51], [7.214, 0.725, 17.868], [1.389, 9.036, 15.993], [1.782, 2.666, 23.406], [1.783, 7.915, 23.403], [0.903, 2.511, 17.041], [7.034, 6.626, 23.772], [0.865, 8.601, 19.284], [3.532, 5.251, 22.305], [5.283, 7.914, 23.404], [10.229, 7.862, 13.09], [9.759, 1.584, 17.947], [9.158, 9.459, 18.678], [1.921, 0.492, 18.007], [0.036, 0.002, 22.305], [5.606, 5.908, 17.8], [0.123, 1.217, 15.575], [0.03, 3.817, 23.829], [5.281, 9.382, 22.016], [3.043, 4.825, 15.059], [5.147, 6.669, 19.651], [2.624, 1.536, 19.533], [8.719, 1.031, 16.302], [5.326, 10.278, 19.274], [3.562, 10.287, 20.199], [0.033, 6.628, 23.772], [3.534, 1.377, 23.778], [1.783, 4.131, 22.014], [8.686, 4.952, 19.523], [10.288, 8.895, 14.76], [8.785, 9.386, 22.012], [1.785, 1.404, 21.824], [8.786, 6.656, 21.818], [8.782, 2.664, 23.399], [0.033, 9.069, 23.83], [8.616, 1.108, 19.533], [7.03, 3.815, 23.825], [5.279, 1.403, 21.818], [7.034, 1.376, 23.769], [1.825, 6.453, 19.691], [2.263, 8.957, 17.779], [5.282, 6.654, 21.82], [10.462, 0.154, 20.157], [5.281, 2.665, 23.399], [8.782, 4.134, 22.011], [8.788, 1.406, 21.816], [0.032, 5.25, 22.304], [1.785, 6.653, 21.82], [7.033, 10.499, 22.303], [9.412, 7.352, 15.72], [3.533, 3.818, 23.832], [1.258, 5.606, 15.01], [7.032, 5.251, 22.304], [3.533, 0.0, 22.309], [5.914, 9.162, 15.814], [6.076, 8.375, 19.155], [3.838, 6.378, 16.172], [3.364, 7.696, 19.094], [3.495, 5.406, 20.143], [1.785, 9.379, 22.012], [8.784, 7.918, 23.4], [1.367, 6.581, 17.746], [3.532, 6.626, 23.776], [0.033, 1.376, 23.776], [5.28, 4.132, 22.009], [2.315, 2.991, 15.587], [7.033, 9.067, 23.829], [6.904, 5.541, 20.165], [8.013, 3.085, 19.217], [0.085, 5.346, 20.147], [4.289, 0.327, 15.492], [8.569, 9.73, 15.574], [4.261, 9.582, 17.506], [7.674, 8.119, 17.272], [10.324, 9.5, 19.364], [6.996, 0.185, 20.27], [2.187, 0.82, 14.378], [4.346, 4.792, 13.513], [4.656, 4.247, 16.391], [6.162, 0.304, 14.053], [4.722, 5.578, 16.803], [4.877, 8.894, 12.559], [8.394, 3.754, 11.823], [6.113, 2.869, 17.554], [2.303, 9.31, 13.31], [1.804, 3.103, 18.733], [8.76, 6.041, 17.927], [4.503, 6.004, 12.962], [3.434, 6.861, 13.162], [4.809, 9.816, 16.255], [10.141, 3.963, 16.763]]}, "structure_after_r2SCAN": {"cell_angstrom": [10.5, 10.5, 29.0], "elements": "O O O O O O O O O Si O O Si Si O Si Si Si O O O O O O O Si O O O O O Si O O O O O O O O O O Si Si Si O Si O O O Si O O O Si Si O O Si Si Si O Si O Si Si O O Si O Si Si O Hf O O Hf Hf Hf O O Hf Hf O O O O Hf O O O O Hf Hf Hf Hf Hf O O O O Hf Hf O O O Hf O Hf O O O Hf Hf O O Hf O O Hf O Hf O O O Hf Hf O O O O O O Hf O O O O O O O O O O O O La B O La O O La B O O La O O O B O B O", "tags": "01101110110101000101001000100111001000011100110111111101000100000100111121112212122111121122111111222112222212221121222222121221111122122212111111111111111111111111", "positions_angstrom": [[2.528, 2.356, 7.707], [2.732, 8.065, 10.997], [9.703, 0.455, 10.643], [9.384, 2.866, 5.434], [2.794, 3.191, 12.022], [4.454, 1.777, 18.919], [10.016, 10.441, 13.388], [5.701, 1.542, 8.092], [4.438, 1.979, 10.398], [2.436, 8.579, 9.486], [9.777, 0.232, 5.703], [0.446, 4.476, 11.487], [1.121, 2.605, 8.481], [9.684, 0.922, 12.213], [4.651, 5.591, 5.164], [5.046, 5.304, 8.318], [5.757, 1.38, 6.479], [10.055, 9.66, 9.705], [10.267, 6.33, 7.519], [8.091, 1.402, 12.461], [6.161, 8.542, 7.821], [0.676, 4.146, 8.324], [5.582, 6.476, 12.344], [8.3, 8.687, 6.152], [2.06, 7.514, 8.305], [2.782, 2.344, 6.088], [4.122, 1.239, 13.048], [6.246, 7.569, 5.378], [6.214, 5.723, 7.286], [9.47, 8.412, 10.594], [1.186, 9.612, 9.554], [9.387, 4.94, 11.278], [2.756, 3.814, 5.4], [6.211, 10.37, 6.005], [7.067, 2.207, 10.15], [10.495, 1.789, 7.639], [9.468, 9.701, 8.158], [2.093, 6.323, 5.995], [4.251, 1.66, 5.866], [3.903, 9.146, 9.019], [1.292, 2.322, 10.04], [6.132, 8.374, 10.393], [6.706, 8.83, 6.324], [8.045, 3.649, 6.02], [3.216, 8.417, 12.533], [5.848, 2.92, 12.333], [3.29, 5.213, 5.983], [7.518, 8.408, 12.523], [0.378, 2.061, 12.415], [4.752, 6.638, 9.169], [4.276, 2.392, 11.971], [5.494, 4.039, 9.192], [7.131, 2.022, 15.577], [8.822, 6.238, 11.98], [1.117, 7.121, 7.033], [7.318, 2.633, 11.683], [1.428, 1.684, 5.439], [7.371, 4.934, 5.192], [9.78, 4.975, 8.286], [1.259, 3.065, 11.476], [6.162, 5.963, 5.681], [6.855, 2.518, 6.044], [9.676, 9.382, 6.587], [8.59, 4.231, 7.46], [10.389, 1.69, 6.007], [5.228, 8.194, 9.071], [3.717, 4.89, 7.513], [0.492, 8.458, 6.342], [6.034, 7.995, 11.956], [9.168, 5.232, 9.718], [5.642, 2.439, 9.407], [9.038, 7.827, 12.074], [3.443, 9.139, 23.972], [-0.067, 5.959, 16.644], [7.148, 0.831, 17.997], [1.349, 9.139, 16.077], [1.694, 2.738, 23.542], [1.694, 7.987, 23.539], [0.841, 2.57, 17.167], [6.946, 6.698, 23.908], [0.781, 8.681, 19.381], [3.443, 5.323, 22.441], [5.194, 7.986, 23.54], [10.125, 7.949, 13.213], [9.703, 1.669, 18.09], [9.093, 9.545, 18.737], [1.845, 0.555, 18.152], [-0.053, 0.073, 22.441], [5.489, 5.888, 17.969], [0.061, 1.249, 15.705], [-0.058, 3.889, 23.965], [5.192, 9.453, 22.152], [2.96, 4.889, 15.172], [5.062, 6.737, 19.795], [2.548, 1.607, 19.67], [8.65, 1.108, 16.447], [5.249, 10.344, 19.411], [3.49, 10.364, 20.332], [-0.055, 6.699, 23.908], [3.445, 1.449, 23.914], [1.694, 4.202, 22.15], [8.605, 5.06, 19.676], [10.211, 8.997, 14.883], [8.696, 9.457, 22.148], [1.696, 1.476, 21.96], [8.697, 6.728, 21.954], [8.694, 2.736, 23.535], [-0.055, 9.14, 23.966], [8.532, 1.193, 19.669], [6.941, 3.887, 23.961], [5.19, 1.474, 21.954], [6.945, 1.447, 23.905], [1.745, 6.539, 19.827], [2.2, 9.034, 17.886], [5.194, 6.725, 21.956], [10.354, 0.206, 20.289], [5.192, 2.737, 23.535], [8.693, 4.206, 22.147], [8.699, 1.477, 21.952], [-0.057, 5.322, 22.44], [1.696, 6.724, 21.956], [6.944, 10.571, 22.439], [9.37, 7.466, 15.864], [3.444, 3.89, 23.968], [1.192, 5.689, 15.146], [6.943, 5.322, 22.44], [3.444, 0.072, 22.445], [5.842, 9.246, 15.927], [5.988, 8.433, 19.249], [3.763, 6.431, 16.306], [3.284, 7.779, 19.227], [3.41, 5.491, 20.284], [1.697, 9.451, 22.148], [8.695, 7.989, 23.536], [1.288, 6.641, 17.876], [3.444, 6.697, 23.912], [-0.056, 1.448, 23.912], [5.191, 4.204, 22.145], [2.208, 3.045, 15.65], [6.944, 9.138, 23.965], [6.814, 5.625, 20.303], [7.959, 3.182, 19.374], [0.005, 5.436, 20.286], [4.214, 0.392, 15.573], [8.47, 9.846, 15.623], [4.193, 9.679, 17.614], [7.597, 8.194, 17.388], [10.243, 9.581, 19.46], [6.922, 0.242, 20.398], [2.124, 0.899, 14.452], [4.276, 4.864, 13.616], [4.498, 4.268, 16.554], [6.127, 0.391, 14.177], [4.595, 5.601, 16.968], [4.843, 8.96, 12.564], [8.396, 3.793, 11.794], [6.03, 2.975, 17.729], [2.274, 9.412, 13.296], [1.774, 3.175, 18.836], [8.667, 6.116, 18.053], [4.437, 6.07, 13.042], [3.381, 6.946, 13.222], [4.732, 9.9, 16.36], [10.095, 4.035, 16.901]]}, "run_times": ["melt and quench of 2 cells with the learned potential PET-MAD, 64 runs (164 atoms): 2,577 to 6,967 s each on 4 vCPUs (AMD EPYC, Intel Xeon).", "r²SCAN relaxation, 128 runs (164 atoms): 108 to 1,309 s each on 16 vCPUs (AMD EPYC, Intel Xeon).", "HSE06 single point, 4 runs (164 atoms): 462 to 639 s each on 16 vCPUs (AMD EPYC)."]}